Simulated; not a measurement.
{"series": "Ions by the loss of F from IrF2X, in the gas", "what_changes": "the ligand X", "about": "These values are gathered from the members' own records, and the series may have further members that aren't given here. A pair of members is compared in the methods that have both. The methods disagree on it if two put it in opposite orders, each by more than any stated margin, and it's otherwise too close to tell if one is within that margin. Signs are counted likewise. A percentage is null where the mean size is within the margin. Agreement between methods doesn't show that they're right.", "quantities": [{"quantity": "the threshold at 0 K of dissociative attachment, with the electron on what is lost, in eV", "methods_and_checks": ["A threshold is the least energy that an electron has to bring for the parts at rest, with no barrier or resonance calculated, and a negative one means that the step gives out energy. Single points in PySCF, in a triple-zeta basis with diffuse functions (quadruple zeta for CCSD(T)), on ωB97X-D3(BJ) structures, with a shared spin–orbit shift and, unless the value is vertical, zero-point energy. A member may never have been made. Each ion has the lowest form that any start reached. Other isomers weren't searched for, and may lie lower. Thresholds of attachment aren't checked against measurements."], "members": [{"member": "e⁻ + IrHF2 → IrHF + F⁻ (X = H)", "note": "The quartet of IrHF lies too close to its doublet to be sure of its spin.", "ωB97M-V": 1.36, "PBE0-D3(BJ)": 1.51, "r²SCAN-D4": 1.77, "B2GP-PLYP-D3(BJ)": 1.37, "CCSD(T)": 1.42}, {"member": "e⁻ + IrMeF2 → IrMeF + F⁻ (X = Me)", "note": "IrMeF has 1 further Ir–H contact at a bonding distance (1.93 Å). The quartet of IrMeF lies too close to its doublet to be sure of its spin.", "ωB97M-V": 1.18, "PBE0-D3(BJ)": 1.3, "r²SCAN-D4": 1.5, "B2GP-PLYP-D3(BJ)": 1.14, "CCSD(T)": 1.17}, {"member": "e⁻ + IrF3 → IrF2 + F⁻ (X = F)", "ωB97M-V": -0.35, "PBE0-D3(BJ)": -0.14, "r²SCAN-D4": 0.35, "B2GP-PLYP-D3(BJ)": -0.31, "CCSD(T)": -0.27}, {"member": "e⁻ + IrF2Cl → IrFCl + F⁻ (X = Cl)", "ωB97M-V": -0.08, "PBE0-D3(BJ)": 0.11, "r²SCAN-D4": 0.26, "B2GP-PLYP-D3(BJ)": -0.08, "CCSD(T)": -0.09}, {"member": "e⁻ + IrF2(NH2) → IrF(NH2) + F⁻ (X = NH2, amido)", "note": "The quartet of IrF(NH2) lies too close to its doublet to be sure of its spin. In the reference determinant of B2GP-PLYP-D3(BJ), IrF(NH2) is a mixture of spins (⟨S²⟩ is 1.01, against 0.75 for a pure doublet), which makes B2GP-PLYP-D3(BJ) less sure.", "ωB97M-V": 0.42, "PBE0-D3(BJ)": 0.55, "r²SCAN-D4": 0.62, "B2GP-PLYP-D3(BJ)": 0.49, "CCSD(T)": 0.4}, {"member": "e⁻ + IrF2(OH) → IrF(OH) + F⁻ (X = OH, hydroxo)", "ωB97M-V": 0.03, "PBE0-D3(BJ)": 0.22, "r²SCAN-D4": 0.4, "B2GP-PLYP-D3(BJ)": 0.03, "CCSD(T)": 0.04}], "agreement": {"margin": 0.05, "all methods": {"on_each_member's_sign": {"agree": 3, "disagree": 2, "too_close_to_tell": 1}, "on_each_pair's_order": {"agree": 13, "disagree": 1, "too_close_to_tell": 1}}, "PBE0-D3(BJ) against ωB97M-V": {"on_each_member's_sign": {"agree": 4, "disagree": 1, "too_close_to_tell": 1}, "on_each_pair's_order": {"agree": 15, "disagree": 0}, "mean_difference": 0.165, "mean_absolute_difference_as_percent_of_the_mean_size": 28.9, "mean_absolute_difference_in_changes_between_members_as_percent_of_their_mean_size": 5.3}, "r²SCAN-D4 against ωB97M-V": {"on_each_member's_sign": {"agree": 3, "disagree": 2, "too_close_to_tell": 1}, "on_each_pair's_order": {"agree": 13, "disagree": 1, "too_close_to_tell": 1}, "mean_difference": 0.39, "mean_absolute_difference_as_percent_of_the_mean_size": 68.4, "mean_absolute_difference_in_changes_between_members_as_percent_of_their_mean_size": 22.0}, "B2GP-PLYP-D3(BJ) against ωB97M-V": {"on_each_member's_sign": {"agree": 5, "disagree": 0, "too_close_to_tell": 1}, "on_each_pair's_order": {"agree": 15, "disagree": 0}, "mean_difference": 0.0133, "mean_absolute_difference_as_percent_of_the_mean_size": 4.7, "mean_absolute_difference_in_changes_between_members_as_percent_of_their_mean_size": 5.3}, "CCSD(T) against ωB97M-V": {"on_each_member's_sign": {"agree": 5, "disagree": 0, "too_close_to_tell": 1}, "on_each_pair's_order": {"agree": 15, "disagree": 0}, "mean_difference": 0.0183, "mean_absolute_difference_as_percent_of_the_mean_size": 5.6, "mean_absolute_difference_in_changes_between_members_as_percent_of_their_mean_size": 5.7}}}, {"quantity": "the threshold at 0 K of dissociative ionisation, in eV", "methods_and_checks": ["A threshold is the least energy that an electron has to bring for the parts at rest, with no barrier or resonance calculated, and a negative one means that the step gives out energy. Single points in PySCF, in a triple-zeta basis with diffuse functions (quadruple zeta for CCSD(T)), on ωB97X-D3(BJ) structures, with a shared spin–orbit shift and, unless the value is vertical, zero-point energy. A member may never have been made. Each ion has the lowest form that any start reached. Other isomers weren't searched for, and may lie lower. The check that follows covers only the members that are marked as within it. On 16 measured thresholds of dissociative ionisation (of halomethanes, three hydrides and three carbonyls), ωB97M-V is off by a mean of 0.25 eV (2.1%), which passes the limit of 3% that was set beforehand, as do its trends."], "members": [{"member": "e⁻ + IrHF2 → IrHF⁺ + F + 2 e⁻ (X = H)", "ωB97M-V": 14.08, "PBE0-D3(BJ)": 14.06, "r²SCAN-D4": 14.36, "B2GP-PLYP-D3(BJ)": 14.14, "CCSD(T)": 14.16}, {"member": "e⁻ + IrMeF2 → IrMeF⁺ (rearranged) + F + 2 e⁻ (X = Me)", "note": "IrMeF⁺ has 1 stretched or broken C–H bond (2.25 Å) and 1 new Ir–H contact at a bonding distance (1.80 Å). So this value isn't comparable with an intact ion's.", "ωB97M-V": 13.22, "PBE0-D3(BJ)": 13.11, "r²SCAN-D4": 13.12, "B2GP-PLYP-D3(BJ)": 12.82, "CCSD(T)": 12.93}, {"member": "e⁻ + IrF3 → IrF2⁺ + F + 2 e⁻ (X = F)", "ωB97M-V": 13.69, "PBE0-D3(BJ)": 13.53, "r²SCAN-D4": 13.74, "B2GP-PLYP-D3(BJ)": 13.6, "CCSD(T)": 13.6}, {"member": "e⁻ + IrF2Cl → IrFCl⁺ + F + 2 e⁻ (X = Cl)", "ωB97M-V": 13.54, "PBE0-D3(BJ)": 13.34, "r²SCAN-D4": 13.52, "B2GP-PLYP-D3(BJ)": 13.43, "CCSD(T)": 13.46}, {"member": "e⁻ + IrF2(NH2) → IrF(NH2)⁺ + F + 2 e⁻ (X = NH2, amido)", "note": "In the reference determinant of B2GP-PLYP-D3(BJ), IrF(NH2)⁺ is a mixture of spins (⟨S²⟩ is 2.36, against 2.00 for a pure triplet), which makes B2GP-PLYP-D3(BJ) less sure.", "ωB97M-V": 12.79, "PBE0-D3(BJ)": 12.76, "r²SCAN-D4": 12.98, "B2GP-PLYP-D3(BJ)": 13.14, "CCSD(T)": 12.9}], "agreement": {"margin": 0.05, "all methods": {"on_each_member's_sign": {"agree": 5, "disagree": 0}, "on_each_pair's_order": {"agree": 9, "disagree": 1}}, "PBE0-D3(BJ) against ωB97M-V": {"on_each_member's_sign": {"agree": 5, "disagree": 0}, "on_each_pair's_order": {"agree": 10, "disagree": 0}, "mean_difference": -0.104, "mean_absolute_difference_as_percent_of_the_mean_size": 0.8, "mean_absolute_difference_in_changes_between_members_as_percent_of_their_mean_size": 16.1}, "r²SCAN-D4 against ωB97M-V": {"on_each_member's_sign": {"agree": 5, "disagree": 0}, "on_each_pair's_order": {"agree": 10, "disagree": 0}, "mean_difference": 0.08, "mean_absolute_difference_as_percent_of_the_mean_size": 1.0, "mean_absolute_difference_in_changes_between_members_as_percent_of_their_mean_size": 31.8}, "B2GP-PLYP-D3(BJ) against ωB97M-V": {"on_each_member's_sign": {"agree": 5, "disagree": 0}, "on_each_pair's_order": {"agree": 9, "disagree": 1}, "mean_difference": -0.038, "mean_absolute_difference_as_percent_of_the_mean_size": 1.5, "mean_absolute_difference_in_changes_between_members_as_percent_of_their_mean_size": 54.8}, "CCSD(T) against ωB97M-V": {"on_each_member's_sign": {"agree": 5, "disagree": 0}, "on_each_pair's_order": {"agree": 9, "disagree": 0, "too_close_to_tell": 1}, "mean_difference": -0.054, "mean_absolute_difference_as_percent_of_the_mean_size": 1.0, "mean_absolute_difference_in_changes_between_members_as_percent_of_their_mean_size": 31.8}}}, {"quantity": "the threshold at 0 K of dissociative attachment, with the electron on what remains, in eV", "methods_and_checks": ["A threshold is the least energy that an electron has to bring for the parts at rest, with no barrier or resonance calculated, and a negative one means that the step gives out energy. Single points in PySCF, in a triple-zeta basis with diffuse functions (quadruple zeta for CCSD(T)), on ωB97X-D3(BJ) structures, with a shared spin–orbit shift and, unless the value is vertical, zero-point energy. A member may never have been made. Each ion has the lowest form that any start reached. Other isomers weren't searched for, and may lie lower. Thresholds of attachment aren't checked against measurements."], "members": [{"member": "e⁻ + IrHF2 → IrHF⁻ + F (X = H)", "ωB97M-V": 2.12, "PBE0-D3(BJ)": 2.22, "r²SCAN-D4": 2.46, "B2GP-PLYP-D3(BJ)": 2.1, "CCSD(T)": 2.12}, {"member": "e⁻ + IrMeF2 → IrMeF⁻ (rearranged) + F (X = Me)", "note": "IrMeF⁻ has 1 stretched or broken C–H bond (2.21 Å). So this value isn't comparable with an intact ion's. The methods disagree on the spin of IrMeF⁻: the triplet is lower in ωB97M-V, by up to 0.08 eV. The relaxed IrMeF⁻ is taken as the singlet in every method. ωB97M-V is 0.46 eV from CCSD(T) for this value, so the main value is unsure.", "ωB97M-V": 2.45, "PBE0-D3(BJ)": 2.39, "r²SCAN-D4": 2.49, "B2GP-PLYP-D3(BJ)": 1.97, "CCSD(T)": 1.99}, {"member": "e⁻ + IrF3 → IrF2⁻ + F (X = F)", "ωB97M-V": 0.49, "PBE0-D3(BJ)": 0.53, "r²SCAN-D4": 0.83, "B2GP-PLYP-D3(BJ)": 0.32, "CCSD(T)": 0.29}, {"member": "e⁻ + IrF2Cl → IrFCl⁻ + F (X = Cl)", "ωB97M-V": 0.49, "PBE0-D3(BJ)": 0.6, "r²SCAN-D4": 0.87, "B2GP-PLYP-D3(BJ)": 0.43, "CCSD(T)": 0.39}, {"member": "e⁻ + IrF2(NH2) → IrF(NH2)⁻ + F (X = NH2, amido)", "ωB97M-V": 1.85, "PBE0-D3(BJ)": 1.94, "r²SCAN-D4": 2.16, "B2GP-PLYP-D3(BJ)": 1.9, "CCSD(T)": 1.82}], "agreement": {"margin": 0.05, "all methods": {"on_each_member's_sign": {"agree": 5, "disagree": 0}, "on_each_pair's_order": {"agree": 8, "disagree": 1, "too_close_to_tell": 1}}, "PBE0-D3(BJ) against ωB97M-V": {"on_each_member's_sign": {"agree": 5, "disagree": 0}, "on_each_pair's_order": {"agree": 9, "disagree": 0, "too_close_to_tell": 1}, "mean_difference": 0.056, "mean_absolute_difference_as_percent_of_the_mean_size": 5.4, "mean_absolute_difference_in_changes_between_members_as_percent_of_their_mean_size": 7.2}, "r²SCAN-D4 against ωB97M-V": {"on_each_member's_sign": {"agree": 5, "disagree": 0}, "on_each_pair's_order": {"agree": 8, "disagree": 0, "too_close_to_tell": 2}, "mean_difference": 0.282, "mean_absolute_difference_as_percent_of_the_mean_size": 19.1, "mean_absolute_difference_in_changes_between_members_as_percent_of_their_mean_size": 12.8}, "B2GP-PLYP-D3(BJ) against ωB97M-V": {"on_each_member's_sign": {"agree": 5, "disagree": 0}, "on_each_pair's_order": {"agree": 8, "disagree": 1, "too_close_to_tell": 1}, "mean_difference": -0.136, "mean_absolute_difference_as_percent_of_the_mean_size": 10.5, "mean_absolute_difference_in_changes_between_members_as_percent_of_their_mean_size": 21.8}, "CCSD(T) against ωB97M-V": {"on_each_member's_sign": {"agree": 5, "disagree": 0}, "on_each_pair's_order": {"agree": 8, "disagree": 1, "too_close_to_tell": 1}, "mean_difference": -0.158, "mean_absolute_difference_as_percent_of_the_mean_size": 10.7, "mean_absolute_difference_in_changes_between_members_as_percent_of_their_mean_size": 19.6}}}]}